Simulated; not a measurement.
{"material": "amorphous Zr₆₁Si₂₉Y₁₀ oxide", "nominal_atomic_percent": {"O": 66.1, "Si": 9.83, "Y": 3.39, "Zr": 20.68}, "how_its_cells_were_made": "The learned potential PET-MAD-S 1.6 cooled 6 melts of about 101 atoms (starting temperature 3800 to 4300 K) at 84 to 95 K/ps, with its pressure corrected to DFT's, to 45% of their starting temperature, and then to 300 K in a few ps. VASP, in r²SCAN+rVV10 without spin, then relaxed each glass's atoms and volume at 0 K. Springs kept the hot anions from pairing. So fast a quench leaves more disorder than a real glass has, and the composition may really crystallise or unmix.", "cell": "Number 4 of 6. One cell's values scatter about the glass's.", "atoms_in_the_cell": {"O": 68, "Si": 10, "Y": 4, "Zr": 21}, "structure": {"method": "A learned potential's quench, last relaxed in r²SCAN+rVV10 by our DFT code.", "cubic_cell_side_angstrom": 11.165, "positions_angstrom": {"O": [[1.8, 1.2, 10.31], [5.15, 2.8, 4.43], [0.04, 0.53, 5.71], [0.26, 2.84, 8.8], [10.93, 2.95, 6.32], [6.45, 9.06, 2.46], [9.44, 8.38, 2.21], [7.46, 1.3, 10.85], [4.31, 3.67, 1.19], [2.97, 1.62, 5.69], [5.74, 0.23, 4.61], [6.28, 2.73, 7.21], [6.57, 1.75, 2.37], [7.56, 2.23, 4.62], [6.99, 6.14, 5.55], [5.49, 8.85, 5.04], [5.42, 6.26, 0.59], [4.25, 0.88, 0.39], [2.09, 10.7, 1.02], [3.99, 5.25, 8.79], [2.51, 7.67, 7.73], [8.71, 10.71, 1.24], [6.17, 0.16, 8.87], [0.93, 4.26, 0.03], [1.5, 3.55, 4.33], [9.45, 6.13, 4.38], [5.58, 7.57, 7.87], [3.48, 10.55, 9.64], [10.78, 9.46, 7.05], [8.58, 3.42, 9.34], [1.28, 2.08, 1.53], [0.16, 6.71, 0.63], [3.7, 7.95, 9.99], [9.53, 2.11, 1.09], [3.46, 1.69, 8.29], [10.04, 0.68, 10.3], [1.52, 0.11, 7.92], [2.83, 5.87, 5.66], [8.21, 8.41, 4.83], [0.41, 5.46, 3.05], [8.67, 3.94, 6.38], [1.52, 6.31, 9.57], [6.99, 4.53, 3.43], [5.07, 6.94, 3.42], [2.54, 3.72, 7.1], [7.17, 9.46, 7.37], [3.87, 9.45, 3.27], [10.2, 5.38, 9.73], [8.94, 6.97, 6.97], [3.67, 4.76, 3.33], [8.39, 6.68, 0.67], [0.05, 0.08, 2.58], [2.61, 0.71, 3.33], [1.97, 9.91, 5.56], [9.41, 4.6, 1.5], [1.19, 8.94, 9.82], [4.96, 4.62, 6.28], [9.04, 8.78, 9.68], [7.2, 6.01, 9.39], [0.12, 5.38, 6.83], [6.99, 3.93, 0.9], [6.36, 8.53, 10.08], [8.71, 1.22, 7.35], [9.82, 3.15, 3.94], [5.66, 2.97, 9.71], [10.93, 9.24, 4.47], [8.66, 11.1, 4.58], [4.06, 10.44, 7.17]], "Si": [[3.12, 0.11, 8.19], [0.39, 5.7, 10.6], [1.52, 0.57, 2.18], [8.88, 0.84, 0.31], [6.17, 1.64, 3.95], [2.92, 0.22, 10.99], [0.36, 10.02, 5.76], [2.23, 7.86, 9.32], [5.22, 8.57, 3.35], [8.45, 6.91, 5.42]], "Y": [[4.82, 6.87, 5.89], [10.76, 10.04, 9.05], [1.95, 4.11, 2.14], [7.72, 8.75, 0.7]], "Zr": [[2.01, 5.71, 7.41], [7.31, 1.79, 8.72], [5.35, 9.59, 8.67], [10.95, 4.61, 4.8], [9.76, 10.06, 3.16], [3.5, 10.8, 4.76], [5.17, 6.58, 9.82], [10.01, 6.48, 2.13], [0.26, 2.28, 10.8], [3.37, 3.74, 5.05], [4.54, 3.41, 8.09], [1.41, 1.9, 6.91], [10.0, 4.05, 7.97], [9.43, 1.68, 5.57], [7.16, 9.95, 5.47], [5.38, 5.17, 2.24], [6.81, 4.05, 5.55], [5.58, 2.32, 0.49], [7.89, 7.79, 8.47], [8.34, 3.23, 2.51], [8.24, 4.97, 10.84]]}}, "density": {"method": "The volume that VASP's r²SCAN+rVV10 gave after the learned potential's quench.", "known_error": "It was 4% from the measured density (root mean square) in 45 oxide glasses and dense films.", "g_per_cm3": 4.34}, "thermal_conductivity": {"method": "Calculated by the harmonic theory of Allen and Feldman, in r²SCAN+rVV10 without spin, by our plane-wave PAW DFT code. That relaxed the cell's atoms again at its volume, to 0.003 eV/Å, and found its force constants by perturbation theory, at 500 eV and Γ. They were interpolated to 4×4×4 wavevectors, with the long-ranged forces of the Born charges. A mode's diffusivity sums its couplings to the others by the heat flux, and we gave that sum's delta function a Gaussian's standard deviation of 1.2 meV, which is four spacings of the lower half of the modes. The modes have Bose–Einstein statistics, and the structure is frozen at every temperature. Anharmonicity, the long free paths of sound waves, any electrons' heat and a film's interfaces are left out.", "known_error": "It usually reads low, and it failed its check on films. For about 55 bulk oxide glasses at room temperature, it gave a median 0.8 of the measured value, and 0.65 to 1.1 for eight in ten. About a quarter of those were measured as diffusivities, which we multiplied by our own heat capacities. For 19 oxide and nitride films the median was 0.8 too, but that range was 0.5 to 1.6, and it predicted the changes between one laboratory's films no better than assuming none. In–Zn and In–Ga–Zn oxides read 0.45 to 0.75, and no oxide of Hf or Zr could be checked. Other temperatures are nearly unchecked, and the cold values can be much lower still, as Si₃N₄'s was at 100 K.", "at_300_k_w_per_m_k": 0.807, "along_x_y_and_z_at_300_k_w_per_m_k": [0.815, 0.748, 0.857], "by_temperature_w_per_m_k": {"100 K": 0.417, "150 K": 0.568, "200 K": 0.675, "250 K": 0.752, "300 K": 0.807, "400 K": 0.877, "500 K": 0.918, "600 K": 0.943}}, "dielectric_response": {"method": "Perturbation theory in r²SCAN+rVV10 by our DFT code, on a shifted 2×2×2 mesh, with the ions' part from the harmonic modes at Γ. One soft mode can dominate that part in a cell.", "known_error": "These weren't themselves checked against measurements. In 356 oxide cells both constants were a median 2% above those of a method in VASP, whose static constant erred by about 25% against measured oxides. That one was 1.6 to 1.8 times too high for five of nine films with much La or Zr, and only 0.4 to 0.6 of the four highest measured constants, those of Nb₂O₅, SrTa₂O₆, LaLuO₃ and a bismuth borate.", "electronic_dielectric_constant": 3.66, "static_dielectric_constant": 14.2, "mean_born_charges_e": {"O": -2.25, "Si": 3.54, "Y": 3.85, "Zr": 4.88}}, "run_times": ["r²SCAN+rVV10 relaxation, perturbation theory with a field and Allen–Feldman sums in our DFT code (103 atoms): 602 s on 16 vCPUs (AMD EPYC)."]}